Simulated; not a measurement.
{"title": "On ScF₃(100) at its fivefold site, AlCl(CH₃)₂ hands one CH₃ to one Sc atom that has 1 already, and leaves with one of the surface's halogen atoms", "sort": "barrier of a ligand exchange", "process": "A model of a step in thermal atomic layer etching. Materials and reagents are varied systematically, so this pair needn't be a known or workable etch.", "equation": "F* + AlCl(CH₃)₂ → CH₃* + AlFCl(CH₃)", "notation": "A star marks what is bound to the surface. Each gas is the one written molecule, though some would condense or form dimers, as those of Al and Ga do strongly.", "surface": "ScF₃(100) at its fivefold site. The reacting atom is one of the top Sc atoms, chosen for its low coordination. Before any exchange it has 5 F as neighbours, of which no F is terminal. Only paths that hand the ligand to that atom were searched. It already carries 1 CH₃ in place of as many of the surface's F, in the lowest form that a search with the potential and DFT's relaxations found. A deeper search found a form 0.07 eV lower in r²SCAN+rVV10, from which no path was sought. That state may be metastable, since the learned potential met a form 0.32 eV below its own lowest, in which a ligand was no longer bonded to the reacting atom, and which DFT didn't calculate.", "series": [{"series": "On fluorides and fluorinated surfaces, AlCl(CH₃)₂ hands one CH₃ to a metal atom that has 1 already, and leaves with one of the surface's halogen atoms", "what_changes": "the surface", "here": "ScF₃(100) at its fivefold site"}, {"series": "On ScF₃(100) at its fivefold site, AlCl(CH₃)₂ hands one CH₃ after another to one Sc atom", "what_changes": "the number that the atom has already", "here": 1}], "method": {"slab": "The slab was cut from the crystal, at r²SCAN+rVV10's lattice, as a stoichiometric and nonpolar one whose ending the learned potential PET-MAD chose. Both its sides were relaxed in r²SCAN+rVV10 before its lowest atoms were held. For this record DFT relaxed all but the 35 held atoms of the slab's 123 (Sc₃₀CH₃F₈₉), in a periodic cell of 12.72 by 12.72 Å at 90° (1.62 nm²) that is 27.5 Å high.", "dft": "Plane-wave PAW DFT, with a cutoff of 570 eV (around which the plane waves fade out), the Γ point alone, Gaussian smearing of 0.02 eV and a dipole correction. Each gas is one molecule in a box, at the same cutoff. Structures were converged on r²SCAN+rVV10's own forces, to 0.03 eV/Å unless a doubt says otherwise, by our optimiser, in which a learned potential only chooses the next point. Each energy is then a single point with a search for lower electronic states, magnetic ones included. The values in HSE06-D3(BJ), rev-vdW-DF2, RPBE and ωB97M-V are such single points on r²SCAN+rVV10's structures, and not those methods' own minima or saddles. RPBE has no dispersion term, so can put a state that dispersion binds, as it does a large adsorbed molecule, far too high.", "search": "Paths were searched with the potential PET-MAD (PET-MAD-S 1.6, learned from r²SCAN without spin), with D3(BJ) added. From 32 choices of reacting atoms it relaxed 222 poses with the bonds half made, tried to climb from 34 of them to saddles, and drove the bonds from 20 other starts, and found 9 paths, repeats included. The choices were of these sorts: Al goes to a bridging F of the same Sc atom; Al goes to a terminal F that isn't bonded to that Sc atom; Al goes to a bridging F that isn't bonded to that Sc atom. 2 of the lowest paths were then tried in DFT. The record gives one that runs downhill from the gas if there is one, and otherwise the lowest, preferring those without side reactions. Each saddle has a negative curvature in DFT, and was followed down on both sides. A lower path, or another reaction altogether, may exist. Any barrier between the gas and the path's start wasn't searched for in DFT. Where a path's products lie above its saddle, it was ranked mostly by their energy in the potential. The potential also searched for deeper bound states, from about 30 starts in which the ligand had already passed. In r²SCAN+rVV10, none had a rise to the products over 0.1 eV above the path's largest.", "zero_point_terms": "They are harmonic, from the vibrations of 15 atoms at and around the reacting bonds, with all the others held. None is given for a value whose free molecule isn't wholly among those atoms.", "warnings": "The optimiser's points go through the program's interface for dynamics, which can warn of a trajectory's energy whenever the search jumps to an unrelated structure. A real change of electronic state at a given structure shows against its single point, and is then listed as a doubt."}, "known_errors": ["This sort missed our check against the temperatures at which chlorosilanes begin to exchange Cl for F on fluoride powders, which tests only an order. Over 14 cases, the path's highest point over the free reagent in r²SCAN+rVV10 put 16 of 22 like pairs (73%) in the measured order, where the mark was 75% and chance gives 50%. No other reagent or sort of surface was tested. Si(CH₃)₄, which doesn't react, lay above SiCl₄ on 5 of the 5 fluorides that have both values, where the mark was 5 of 6. No single step's measured barrier was found.", "A search with twice the effort and another seed led DFT to a highest saddle or a product over 0.1 eV lower in 8 of 28 repeated cases (by up to 1.19 eV), and to another sort of outcome in 3. On bare oxides alone, it found a lower one in 4 of 7. A finer k-mesh changed 14 cases' energies by 0.003 eV on average (0.4% of their mean size), and by at most 0.01.", "Molecules and crystals passed our check of the changes between like cases, against measured or tabulated enthalpies, which include the vibrations that these energies lack. r²SCAN+rVV10's mean errors, with their shares of the enthalpies' mean size, were 0.17 eV (5%) for 19 sublimations of halides, 0.10 eV (9%) for 13 gaseous dimers and adducts, 0.31 eV (33%) for 9 gas reactions that each exchange two to four F for Cl (half of it from InF₃ alone) and 0.33 eV (35%) for 4 reactions that form gaseous acetylacetonates. In the first two groups its values mostly lie above the enthalpies. On r²SCAN+rVV10's structures the four shares were 4, 8, 50 and 52% in HSE06-D3(BJ); 11, 10, 39 and 46% in rev-vdW-DF2; 43, 42, 41 and 53% in RPBE; 4, 5, 35 and 24% in ωB97M-V.", "Energies are electronic ones, extrapolated to no smearing, with no zero-point, thermal or entropy terms and no spin–orbit coupling. They hold for this slab and coverage, and the slab's size wasn't varied for this case."], "doubts": ["Some of these results are doubtful; see the notes after them."], "reacting_bonds": {"site_and_mechanism": "Al goes to a bridging F of the same Sc atom", "bonds_to_form": ["C126–Sc23", "Al124–F97"], "bonds_to_break": ["Al124–C126"], "bonds_free_to_break_or_stay": ["F97–Sc23"]}, "outcome": "One saddle was found on the path. The step's largest rise is from the adsorbed complex to the products apart.", "values": [{"quantity": "barrier", "definition": "The energy of the saddle less that of the adsorbed complex. The path itself starts 0.18 eV above the latter, and no barrier between those two was calculated.", "eV": {"r²SCAN+rVV10": 2.12, "HSE06-D3(BJ)": 2.02, "rev-vdW-DF2": 1.95, "RPBE": 1.89, "ωB97M-V": 2.16}, "agreement": "The slab's 4 methods with dispersion span 0.21 eV, or 10% of r²SCAN+rVV10's value.", "zero_point_term_to_add_eV": {"r²SCAN+rVV10": -0.08}}, {"quantity": "saddle's energy from the gas", "definition": "The energy of the saddle less that of the reactants apart. It's negative where the saddle lies below the gas's level.", "eV": {"r²SCAN+rVV10": -0.26, "HSE06-D3(BJ)": -0.22, "rev-vdW-DF2": 0.0, "RPBE": 1.0, "ωB97M-V": -0.2}, "agreement": "The slab's 4 methods with dispersion span 0.26 eV, or 100% of r²SCAN+rVV10's value. RPBE, without dispersion, has the opposite sign to r²SCAN+rVV10."}, {"quantity": "reverse barrier", "definition": "The energy of the saddle less that of the path's end.", "eV": {"r²SCAN+rVV10": 0.23, "HSE06-D3(BJ)": 0.24, "rev-vdW-DF2": 0.25, "RPBE": 0.28, "ωB97M-V": 0.21}, "agreement": "The slab's 4 methods with dispersion span 0.04 eV, or 17% of r²SCAN+rVV10's value.", "zero_point_term_to_add_eV": {"r²SCAN+rVV10": -0.03}}, {"quantity": "largest rise", "definition": "Each method's own largest rise from one state to a later one, between the reactants and the products, among the states that it calculated. In r²SCAN+rVV10 it's from the adsorbed complex to the products apart.", "eV": {"r²SCAN+rVV10": 4.18, "HSE06-D3(BJ)": 3.96, "rev-vdW-DF2": 3.63, "RPBE": 2.56, "ωB97M-V": 4.2}, "agreement": "The slab's 4 methods with dispersion span 0.57 eV, or 14% of r²SCAN+rVV10's value."}, {"quantity": "adsorption energy", "definition": "The energy of the adsorbed complex less that of the reactants apart. It's negative where the gas binds. That state is a chemically bound adduct, with Al124–F112 formed. Only places near the reacting sites were searched.", "eV": {"r²SCAN+rVV10": -2.38, "HSE06-D3(BJ)": -2.25, "rev-vdW-DF2": -1.95, "RPBE": -0.89, "ωB97M-V": -2.36}, "agreement": "The slab's 4 methods with dispersion agree on the sign, and span 0.43 eV, or 18% of r²SCAN+rVV10's value. RPBE, without dispersion, has the same sign as r²SCAN+rVV10."}, {"quantity": "reaction energy", "definition": "The energy of the products apart less that of the reactants apart. It's negative where the step releases energy. The surface after was relaxed from this path's end, and may not be in its lowest form.", "eV": {"r²SCAN+rVV10": 1.8, "HSE06-D3(BJ)": 1.71, "rev-vdW-DF2": 1.68, "RPBE": 1.67, "ωB97M-V": 1.85}, "agreement": "The slab's 4 methods with dispersion agree on the sign, and span 0.17 eV, or 9% of r²SCAN+rVV10's value. RPBE, without dispersion, has the same sign as r²SCAN+rVV10."}, {"quantity": "reaction energy before anything leaves", "definition": "The energy of the path's end less that of the reactants apart.", "eV": {"r²SCAN+rVV10": -0.5, "HSE06-D3(BJ)": -0.47, "rev-vdW-DF2": -0.25, "RPBE": 0.72, "ωB97M-V": -0.4}, "agreement": "The slab's 4 methods with dispersion agree on the sign, and span 0.25 eV, or 50% of r²SCAN+rVV10's value. RPBE, without dispersion, has the opposite sign to r²SCAN+rVV10."}, {"quantity": "desorption energy of what leaves", "definition": "The energy of the products apart less that of the path's end. It includes the surface's relaxation afterwards, and no barrier to it was searched for.", "eV": {"r²SCAN+rVV10": 2.3, "HSE06-D3(BJ)": 2.18, "rev-vdW-DF2": 1.93, "RPBE": 0.95, "ωB97M-V": 2.25}, "agreement": "The slab's 4 methods with dispersion agree on the sign, and span 0.37 eV, or 16% of r²SCAN+rVV10's value. RPBE, without dispersion, has the same sign as r²SCAN+rVV10."}, {"quantity": "reaction energy once the surface has settled", "definition": "The same equation's energy, with the surface after in the lowest form that a separate search found for the ligand on that atom. It was relaxed by DFT, at a cutoff of 570 eV throughout, and no path to it was calculated. This record's doubts don't cover that form. It counts from the lower form of the starting surface, and not from the path's own. With 2 CH₃, a form with a ligand on a neighbouring atom may lie lower. r²SCAN+rVV10 chose those forms, and in RPBE the path's own starting surface is lower.", "eV": {"r²SCAN+rVV10": 0.71, "rev-vdW-DF2": 0.69, "RPBE": 0.78, "HSE06-D3(BJ)": 0.69, "ωB97M-V": 0.72}, "agreement": "The slab's 4 methods with dispersion agree on the sign, and span 0.03 eV, or 4% of r²SCAN+rVV10's value. RPBE, without dispersion, has the same sign as r²SCAN+rVV10."}], "notes": ["No rate is given, since the barrier or the vibrations that were calculated don't support one."], "states": {"about": "All of these are r²SCAN+rVV10's, unless a key names another method. An atom's number is its place in the cell, and a bonded neighbour is any atom within about 1.3 times the sum of the covalent radii, which at a saddle can be a mere contact. Energies count from the surface before the step, with any arriving gas far away. An imaginary wavenumber is from DFT's curvature along a direction that the optimiser's model gave, so its size is a lower limit. Stiff vibrations are the harmonic ones above 1300 cm⁻¹, of the atoms around the reacting bonds alone. A slab's gap and edges are those of the whole thin slab at its k-points, surface states and underside included, so they aren't the material's own. Where a molecule has no bound empty level, its LUMO is a state of its box. The dipole is the whole cell's, and is positive where its positive end is on top.", "in_order": [{"state": "the surface before the step", "is": "a minimum", "lengths_Å": {"F97–Sc23": 2.02}, "bonded_neighbours_Å": {"Sc23": "F70 2.00, F97 2.02, F92 2.03, F111 2.10, F98 2.18, C120 2.30", "F97": "Sc23 2.02, Sc26 2.04"}, "bader_charges_e": {"Sc23": 2.2, "F97": -0.77}, "gap_eV": {"r²SCAN+rVV10": 3.39, "HSE06-D3(BJ)": 4.67}, "band_edges_from_the_vacuum_eV": {"r²SCAN+rVV10": {"highest_filled": -7.1, "lowest_empty": -3.71}, "HSE06-D3(BJ)": {"highest_filled": -7.75, "lowest_empty": -3.07}}, "dipole_e_Å": 0.4}, {"state": "the arriving gas", "is": "a molecule of AlC₂H₆Cl", "lengths_Å": {"Al124–C126": 1.94}, "stiff_vibrations_per_cm": [1443, 1444, 3025, 3088, 3107], "bonded_neighbours_Å": {"Al124": "C130 1.94, C126 1.94, Cl125 2.11", "C126": "H127 1.09, H129 1.09, H128 1.09, Al124 1.94"}, "bader_charges_e": {"Al124": 2.36, "C126": -0.77}, "homo_lumo_gap_eV": {"r²SCAN+rVV10": 5.82, "HSE06-D3(BJ)": 6.49}}, {"state": "the adsorbed complex", "is": "a minimum off the path, the lowest that was found with the gas whole, which may lie at another site", "energy_eV": -2.38, "lengths_Å": {"Al124–C126": 1.99, "Al124–F112": 1.79, "Cl125–Sc27": 2.62}, "stiff_vibrations_per_cm": [1441, 1459, 2968, 3098, 3150], "bonded_neighbours_Å": {"Sc27": "F82 1.98, F105 2.00, F106 2.00, F104 2.04, F99 2.06, Cl125 2.62", "F112": "Al124 1.79, Sc26 2.03", "Al124": "F112 1.79, C130 1.93, C126 1.99, Cl125 2.28", "Cl125": "Al124 2.28, Sc27 2.62", "C126": "H129 1.09, H128 1.09, H127 1.10, Al124 1.99, Sc29 2.74"}, "bader_charges_e": {"Sc27": 2.26, "F112": -0.85, "Al124": 2.44, "Cl125": -0.8, "C126": -0.73, "sum over the atoms from the gas": 0.16}, "gap_eV": {"r²SCAN+rVV10": 3.5, "HSE06-D3(BJ)": 4.78}, "dipole_e_Å": 0.71, "other_bonds_since_the_reactants": "Sc27–Cl125, Sc29–C126 and F112–Al124 formed"}, {"state": "the path's start", "is": "a minimum", "energy_eV": -2.2, "lengths_Å": {"C126–Sc23": 5.04, "Al124–F97": 4.19, "Al124–C126": 1.94, "F97–Sc23": 2.04}, "other_bonds_since_the_reactants": "Sc21–F110, Sc25–Cl125 and F112–Al124 formed, and Sc23–F111 parted"}, {"state": "the saddle", "is": "a saddle", "energy_eV": -0.26, "lengths_Å": {"C126–Sc23": 2.21, "Al124–F97": 1.82, "Al124–C126": 3.02, "F97–Sc23": 2.48}, "angles_deg": {"Al124–C126–Sc23": 89, "F97–Sc23–C126": 78, "C126–Al124–F97": 71, "Sc23–F97–Al124": 118}, "imaginary_wavenumber_per_cm": 92, "stiff_vibrations_per_cm": [1423, 1433, 2924, 3047, 3096], "bonded_neighbours_Å": {"Sc23": "F92 1.99, F98 2.03, F70 2.15, F97 2.48, C126 2.21, C120 2.28", "F97": "Al124 1.82, Sc26 2.16, Sc23 2.48", "Al124": "F112 1.79, F97 1.82, C130 1.92, Cl125 2.21", "C126": "H128 1.09, H129 1.09, H127 1.11, Sc23 2.21"}, "bader_charges_e": {"Sc23": 2.1, "F97": -0.88, "Al124": 2.47, "C126": -0.56}, "gap_eV": {"r²SCAN+rVV10": 2.49, "HSE06-D3(BJ)": 3.73}, "dipole_e_Å": 0.43, "other_bonds_since_the_reactants": "Sc25–Cl125 and F112–Al124 formed, and Sc23–F111 parted"}, {"state": "the path's end", "is": "a minimum", "energy_eV": -0.5, "lengths_Å": {"C126–Sc23": 2.17, "Al124–F97": 1.78, "Al124–C126": 3.66, "F97–Sc23": 3.34}, "stiff_vibrations_per_cm": [1410, 1429, 2979, 3050, 3092], "bonded_neighbours_Å": {"Sc23": "F92 1.96, F98 2.00, F70 2.07, C126 2.17, C120 2.36, H122 2.29", "F97": "Al124 1.78, Sc26 2.12", "Al124": "F112 1.78, F97 1.78, C130 1.91, Cl125 2.19", "C126": "H128 1.09, H129 1.09, H127 1.10, Sc23 2.17"}, "bader_charges_e": {"Sc23": 2.06, "F97": -0.86, "Al124": 2.49, "C126": -0.5}, "gap_eV": {"r²SCAN+rVV10": 2.48, "HSE06-D3(BJ)": 3.75}, "dipole_e_Å": 0.46, "other_bonds_since_the_reactants": "Sc25–Cl125 and F112–Al124 formed, and Sc23–F111 parted"}, {"state": "the surface after the step", "is": "a minimum", "lengths_Å": {"C126–Sc23": 2.32}, "stiff_vibrations_per_cm": [1441, 1468, 2926, 2985, 3037], "bonded_neighbours_Å": {"Sc23": "F70 1.95, F98 2.00, F92 2.02, C120 2.24, C126 2.32, H127 2.30", "C126": "H129 1.10, H128 1.10, H127 1.11, Sc23 2.32, Sc26 2.44"}, "bader_charges_e": {"Sc23": 2.11, "C126": -0.63}, "gap_eV": {"r²SCAN+rVV10": 3.43, "HSE06-D3(BJ)": 4.72}, "band_edges_from_the_vacuum_eV": {"r²SCAN+rVV10": {"highest_filled": -7.34, "lowest_empty": -3.91}, "HSE06-D3(BJ)": {"highest_filled": -8.01, "lowest_empty": -3.29}}, "dipole_e_Å": 0.21, "other_bonds_since_the_reactants": "Sc23–H127 and Sc26–C126 formed, and Sc23–F111 parted"}, {"state": "the leaving gas", "is": "a molecule of AlCH₃ClF", "lengths_Å": {"Al124–F97": 1.64}, "bonded_neighbours_Å": {"F97": "Al124 1.64", "Al124": "F97 1.64, C130 1.92, Cl125 2.09"}, "bader_charges_e": {"F97": -0.89, "Al124": 2.44}, "homo_lumo_gap_eV": {"r²SCAN+rVV10": 6.88, "HSE06-D3(BJ)": 7.4}}]}, "structures": {"about": "Positions in Å of the reacting groups and the atoms that hold them, with the vacuum along +z. The minima and saddles are r²SCAN+rVV10's. The slab is periodic in its plane, so two bonded atoms may be printed a cell apart.", "the path's start": "Sc23 8.89 1.16 15.92; Sc25 6.38 6.29 16.00; Sc26 5.09 2.47 16.17; F70 8.81 1.50 14.01; F92 10.77 0.48 15.89; F97 6.95 1.73 16.21; F98 8.30 -0.69 16.33; F112 5.16 2.99 18.10; C120 9.60 3.15 16.75; H122 8.71 3.76 16.60; Al124 5.69 3.96 19.52; Cl125 6.70 5.75 18.46; C126 7.15 2.94 20.30; H127 7.90 2.69 19.54; H128 7.67 3.49 21.08; H129 6.81 2.00 20.74; C130 4.08 4.65 20.35; H131 4.30 5.26 21.22; H132 3.50 5.28 19.66; H133 3.42 3.84 20.69", "the saddle": "Sc23 8.96 0.97 16.16; Sc25 6.36 6.22 15.93; Sc26 4.84 2.49 16.04; F70 8.62 1.39 14.08; F92 10.80 0.27 15.80; F97 6.84 2.10 16.76; F98 7.94 -0.76 15.86; F112 4.93 2.82 18.04; C120 9.65 3.14 16.28; H122 8.73 3.54 15.86; Al124 6.67 2.75 18.45; Cl125 7.14 4.90 18.21; C126 8.94 0.77 18.36; H127 9.92 0.25 18.29; H128 9.12 1.52 19.13; H129 8.26 0.02 18.78; C130 6.75 2.11 20.26; H131 7.68 2.36 20.76; H132 5.93 2.57 20.81; H133 6.63 1.02 20.32", "the path's end": "Sc23 9.20 0.72 15.81; Sc25 6.34 6.28 15.90; Sc26 4.90 2.58 16.13; F70 8.45 1.34 13.99; F92 10.99 -0.04 15.55; F97 6.83 2.76 16.98; F98 8.03 -0.87 15.51; F112 4.78 3.02 18.16; C120 10.00 2.94 15.86; H122 8.91 2.99 15.85; Al124 6.45 3.43 18.58; Cl125 6.42 5.61 18.41; C126 8.77 0.68 17.94; H127 9.42 -0.12 18.33; H128 9.03 1.58 18.49; H129 7.75 0.38 18.19; C130 7.14 2.77 20.24; H131 8.18 3.06 20.36; H132 6.57 3.21 21.07; H133 7.09 1.68 20.32"}, "notes_on_the_results": {"doubts": ["By the path's start, Sc21–F110 formed too. The equation doesn't show that, and the energies include it.", "At the path's start F110 has already moved 2.2 Å, and bonded to a new metal atom. That move's saddle wasn't sought, and may be the higher one.", "DFT also converged a saddle 0.24 eV lower, on a proposed path that it didn't follow. That may belong to only a part of the step or lead to a poorer product, or the barrier may be that much lower.", "This path leaves the surface 1.16 eV above its lowest form, so its reaction energy, and any rise to its products, overstate what the exchange has to cost from this start."]}, "run_times": ["search for low forms with the learned potential PET-MAD and D3(BJ), 4 runs (116 to 126 atoms): 1,060 to 2,608 s each on 16 vCPUs (AMD EPYC, Intel Xeon).", "r²SCAN+rVV10 relaxation, with the learned potential PET-MAD choosing the steps, 17 runs (120 to 133 atoms): 70 to 402 s each on 16 vCPUs (AMD EPYC, AMD EPYC 9755, Intel Xeon).", "r²SCAN+rVV10 single point, with a search for lower electronic states, 20 runs (120 to 133 atoms): 88 to 510 s each on 16 vCPUs (AMD EPYC, AMD EPYC 9755, Intel Xeon).", "search for a molecule's low forms with the learned potential OrbMol-v2, 2 runs (7 to 10 atoms): 16 to 21 s each on 8 vCPUs (AMD EPYC).", "search for the step's paths with the learned potential PET-MAD and D3(BJ) (133 atoms): 8,525 s on 16 vCPUs (Intel Xeon).", "r²SCAN+rVV10 relaxation of a molecule in the DFT code, with the learned potential PET-MAD choosing the steps, 3 runs (7 to 10 atoms): 19 to 35 s each on 8 vCPUs (AMD EPYC).", "r²SCAN+rVV10 single point of a molecule in the DFT code, with a search for lower electronic states, 5 runs (7 to 10 atoms): 25 to 54 s each on 8 vCPUs (AMD EPYC, AMD EPYC 9755).", "r²SCAN+rVV10 search for saddles and their ends in the DFT code, with the learned potential PET-MAD choosing the steps (133 atoms): 1,414 s on 16 vCPUs (AMD EPYC).", "rev-vdW-DF2 single point of a molecule in the DFT code, with a search for lower electronic states, 4 runs (7 to 10 atoms): 18 to 37 s each on 8 vCPUs (AMD EPYC).", "RPBE single point of a molecule in the DFT code, with a search for lower electronic states, 4 runs (7 to 10 atoms): 11 to 24 s each on 8 vCPUs (AMD EPYC).", "HSE06-D3(BJ) single point of a molecule in the DFT code, with a search for lower electronic states, 4 runs (7 to 10 atoms): 28 to 42 s each on 8 vCPUs (AMD EPYC).", "ωB97M-V single point of a molecule in the DFT code, with a search for lower electronic states, 2 runs (7 to 10 atoms): 50 to 103 s each on 8 vCPUs (AMD EPYC, AMD EPYC 9755).", "rev-vdW-DF2 single point, with a search for lower electronic states, 4 runs (120 to 126 atoms): 55 to 161 s each on 16 vCPUs (AMD EPYC, AMD EPYC 9755).", "RPBE single point, with a search for lower electronic states, 4 runs (120 to 126 atoms): 38 to 241 s each on 16 vCPUs (AMD EPYC, AMD EPYC 9755, Intel Xeon).", "HSE06-D3(BJ) single point, with a search for lower electronic states (123 atoms): 623 s on 16 vCPUs (Intel Xeon).", "ωB97M-V single point, with a search for lower electronic states (123 atoms): 1,507 s on 16 vCPUs (Intel Xeon).", "rev-vdW-DF2 single points on 4 structures in the DFT code, with a search for lower electronic states (133 atoms): 482 s on 16 vCPUs (AMD EPYC).", "RPBE single points on 4 structures in the DFT code, with a search for lower electronic states (133 atoms): 739 s on 16 vCPUs (Intel Xeon).", "HSE06-D3(BJ) single points on 4 structures in the DFT code, with a search for lower electronic states (133 atoms): 5,302 s on 16 vCPUs (Intel Xeon).", "ωB97M-V single points on 4 structures in the DFT code, with a search for lower electronic states (133 atoms): 6,787 s on 16 vCPUs (AMD EPYC).", "r²SCAN+rVV10 force constants by finite differences in the DFT code, 5 runs (123 to 133 atoms): 710 to 4,544 s each on 16 vCPUs (Intel Xeon).", "r²SCAN+rVV10 force constants by finite differences in the DFT code, 2 runs (7 to 10 atoms): 108 to 255 s each on 8 vCPUs (AMD EPYC).", "search for bound states with the learned potential PET-MAD and D3(BJ) (133 atoms): 502 s on 16 vCPUs (AMD EPYC).", "search for low forms with the learned potential PET-MAD and D3(BJ), 2 runs (116 to 120 atoms): 1,873 to 3,007 s each on 32 vCPUs (AMD EPYC).", "HSE06-D3(BJ) single point, with a search for lower electronic states, 3 runs (120 to 126 atoms): 21 to 47 s each on one H100.", "ωB97M-V single point, with a search for lower electronic states (120 atoms): 54 s on one H200.", "ωB97M-V single point, with a search for lower electronic states, 2 runs (123 to 126 atoms): 57 s each on one H100.", "r²SCAN+rVV10 relaxation of a molecule in the DFT code, with the learned potential OrbMol-v2 choosing the steps, 2 runs (7 to 10 atoms): 19 to 20 s each on 16 vCPUs (AMD EPYC).", "a run of the DFT code that needed more memory, 2 runs (7 to 10 atoms): 33 to 47 s each on 8 vCPUs (AMD EPYC).", "ωB97M-V single point of a molecule in the DFT code, with a search for lower electronic states, 2 runs (7 to 10 atoms): 16 to 17 s each on one H200."]}